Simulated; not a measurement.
{"formula": "MgI2", "space_group": "P-3m1", "property": "relaxed structure and ground state", "method": {"name": "r²SCAN+rVV10", "program": "dft", "spin_orbit_shift_from": {"band gap": "r²SCAN+rVV10+SOC", "formation energy": "r²SCAN+rVV10+SOC"}, "in_general": "The crystal is relaxed with density functional theory in a plane-wave PAW code, using r²SCAN+rVV10, with spin. That is r²SCAN, a meta-GGA functional, with the nonlocal rVV10 term for dispersion forces. DFT starts from a learned potential's guess (PET-MAD or PET-OMat) where that lies near the starting structure, and from the starting structure too where the guess goes far. A few collinear magnetic orders are tried wherever a moment survives, and the relaxation keeps the starting symmetry unless such an order lowers it. All this is at 0 K, for perfectly ordered crystals, without zero-point energy, spin–orbit coupling or a Hubbard U."}, "values": {"volume_Å3_per_atom": 34.28, "density_g_per_cm3": 4.49, "formation_energy_eV_per_atom": -1.223, "cohesive_energy_eV_per_atom": 2.8, "band_gap_eV": 4.08, "least_direct_gap_eV": 4.46, "formation_energy_with_spin_orbit_eV_per_atom": -1.204, "band_gap_with_spin_orbit_eV": 3.75, "magnetic_order": "none"}, "structure": {"cell": {"a": 4.154, "c": 6.881}, "sites": [["Mg", "1a", 0, 0, 0], ["I", "2d", "1/3", "2/3", 0.2425]], "relaxed_in": "r²SCAN+rVV10", "starting_structure": "a measured one from the Crystallography Open Database", "before_relaxation": {"space_group": "P-3m1", "cell": {"a": 4.154, "c": 6.862}, "sites": [["Mg", "1a", 0, 0, 0], ["I", "2d", "1/3", "2/3", 0.2424]]}}, "measured": ["Measured at 150 K: a = 4.154 Å and c = 6.862 Å (Brogan et al., Acta Crystallographica C, 2003; COD 2013551). The relaxed volume is 0.3% larger. In the measured cell, the relaxed fractional coordinates put every atom within 0.01 Å of its measured place."], "notes_on_the_results": {"notes": ["Relaxed MgI₂: space group P-3m1, 3 atoms in the primitive cell, 34.28 Å³ per atom, 4.49 g/cm³", "Neighbours: Mg has 6 I at 2.92 Å [MgI₆ octahedron]. I has 3 Mg at 2.92 Å.", "The strongest bonds, judged by their lengths, form layers, and the shortest contact between those is I–I at 4.28 Å.", "Formation energy: −1.223 eV per atom, from hcp Mg (space group P6_3/mmc) and solid I₂ (space group Cmce).", "Magnetism: no moments survive from a start with parallel spins.", "Band gap (r²SCAN+rVV10): 4.08 eV, indirect, from Γ to a point near k = (0, 0.47, 0.33). The least direct gap is 4.46 eV, at Γ. Here k is in the reciprocal axes of the conventional cell.", "Band gap in r²SCAN+rVV10, with spin–orbit coupling: 3.75 eV, against 4.08 eV without it. With it the least direct gap is 4.13 eV.", "In r²SCAN+rVV10 the coupling raises the formation energy by 0.019 eV per atom, to −1.204."]}, "run_times": {"this_calculation": ["r²SCAN+rVV10 single point, 2 runs (3 atoms): 2 s (75 k-points) and 3 s (144 k-points, spin-polarised) on 4 vCPUs (AMD EPYC).", "r²SCAN+rVV10 relaxation, 2 runs (3 atoms): 4 s (144 k-points, 6 steps) and 5 s (450 k-points, 4 steps) on 4 vCPUs (AMD EPYC).", "r²SCAN+rVV10 single point with band energies, 2 runs (3 atoms, 144 k-points): 3 s (bands at 83 k-points) and 3 s (bands at 54 k-points) on 4 vCPUs (AMD EPYC).", "r²SCAN+rVV10+SOC single point with band energies (3 atoms, 75 k-points, bands at 11 k-points): 3 s on 4 vCPUs (AMD EPYC).", "r²SCAN+rVV10+SOC single point with band energies (3 atoms, 75 k-points, with a search for the band edges over many further k-points): 12 s on 16 vCPUs (Intel Xeon).", "Together these used 4.7 vCPU-minutes."]}}